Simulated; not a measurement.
{"formula": "Sc3Zr3MnSb2", "space_group": "P-62m", "property": "magnetocrystalline anisotropy and orbital moments", "method": {"name": "r²SCAN with spin–orbit coupling, in the projected form, by second variation, summed by tetrahedra", "program": "dft", "known_error": "On 20 ferromagnetic metals in our tests, given their measured structures and orders, it had the measured easy direction for 16 and the anisotropy constant within a factor of two for 10, but another order can reverse its sign. r²SCAN has no unique form for spins that can tilt. On 60 random magnets with small cells, in the DFT code but with smearing, older PAW data and coarser k-meshes, the spin–orbit part in its multicollinear form, which we trust less, differed from the projected form's by a median of 21%, and had the other sign for 6. In the projected form, second variation came within 10% of self-consistent runs for 56 of the 58 of those that had both."}, "notes": ["The anisotropy is for 0 K, and includes the dipolar energy. We haven't tested the orbital moments against measurements.", "The remaining notes are on the crystal's structure and ground state.", "A non-collinear magnetic order, of which none was calculated, may be lower.", "r²SCAN can give a metal moments that are too large, or that the real one lacks, and can choose the wrong order."], "values": {"anisotropy_constant_MJ_per_m3": -0.26, "anisotropy_energy_meV_per_magnetic_atom": -0.32, "easy_plane_at_right_angles_to": "c", "direction_is_clear_of_the_k_point_error": true, "spin_magnetisation_T": 0.07, "orbital_moments_μB": {"spins along c": {"Sc": -0.006, "Mn": 0.012}, "spins along a": {"Sc": -0.007, "Mn": 0.006}}}, "structure": {"cell": {"a": 7.671, "c": 3.87}, "sites": [["Sc", "3f", 0.2436, 0, 0], ["Zr", "3g", 0.6038, 0, 0.5], ["Mn", "1b", 0, 0, 0.5], ["Sb", "2c", "1/3", "2/3", 0]], "relaxed_in": "r²SCAN", "starting_structure": "a calculated one from the Open Quantum Materials Database"}, "ground_state": {"method": "r²SCAN", "program": "dft", "energy_above_hull_meV_per_atom": 59, "magnetic_order": "ferromagnetic"}, "notes_on_the_results": {"notes": ["Spin–orbit coupling is added to the collinear state by second variation. In r²SCAN the spin moments within atomic spheres are Sc −0.23, Zr −0.17, Mn 3.28 μB.", "The spins lie in the plane at right angles to c. Along c they cost 0.323 meV per magnetic atom more, so K = −0.262 MJ/m³, to within about 0.012 from the k-points and how they are summed.", "In meV per magnetic atom, the energy along a less that along c is made of −0.305 from spin–orbit coupling in second variation with smearing, −0.027 from removing the smearing and +0.009 from the dipolar fields between the atoms (without a sample's shape). Half the change in each element's spin–orbit energy is Sc +0.021, Zr −0.190, Mn −0.033, Sb −0.085. That splits what two elements cause together equally between them, and would add up to the first part if second order were exact.", "Orbital moments are means over a site's atoms, projected on orthogonalised (Löwdin) atomic orbitals, in second variation, and positive where parallel to the atom's spin.", "The anisotropy field 2|K|/M would be 8.9 T, but no field, magnetic hardness or energy product is given as a value where μ₀M is under 0.2 T.", "The dipolar part is summed over the spin density of the run without spin–orbit coupling. It leaves out each atom's field on itself, taking an atom to be all the points that lie nearest to it. With touching spheres as the atoms, it would be +0.005 meV per magnetic atom, in place of +0.009.", "In its projected form, r²SCAN sees the spin density only along the direction that is being tested, so a tilt of the spins away from that direction has no exchange field.", "The finest k-mesh has 2,000 points. The directions' energies are summed on it by tetrahedra, which have no smearing but converge more slowly with the k-mesh. The density, the spin and orbital moments and the elements' shares have a Gaussian smearing of 0.1 eV. The PAW data and the cutoff, of 528 eV, are the defaults of the DFT code."]}, "run_times": {"this_property": ["r²SCAN single point (9 atoms, 250 k-points, spin-polarised): 66 s on 4 vCPUs (Intel Xeon).", "NumPy and SciPy, dipolar sum over the spin density: 11 s on 4 vCPUs (Intel Xeon).", "r²SCAN single point with force-theorem magnetic anisotropy, continued from the converged state (9 atoms, 250 k-points, 2,000-point k-mesh for the non-self-consistent bands, spin-polarised): 8.7 min on 4 vCPUs (Intel Xeon).", "Together these used 40 vCPU-minutes."]}}